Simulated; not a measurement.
{"formula": "LiEuPSe4", "space_group": "Ama2", "property": "relaxed structure and ground state", "method": {"name": "PBE", "program": "dft", "in_general": "The crystal is relaxed with density functional theory in a plane-wave PAW code, using PBE, a GGA functional, with spin. DFT starts from a learned potential's guess (PET-MAD or PET-OMat) where that lies near the starting structure, and from the starting structure too where the guess goes far. A few collinear magnetic orders are tried wherever a moment survives, and the relaxation keeps the starting symmetry unless such an order lowers it. All this is at 0 K, for perfectly ordered crystals, without zero-point energy, spin–orbit coupling, a Hubbard U or long-range dispersion forces.", "caveats": ["The ground state's runs didn't search the filling of the open d or f shell, so a state of lower energy, perhaps with a gap, may have been missed."]}, "caution": "Some of these results are doubtful; see the notes after them.", "values": {"volume_Å3_per_atom": 26.19, "density_g_per_cm3": 4.58, "formation_energy_eV_per_atom": -0.907, "band_gap_eV": 0.07, "least_direct_gap_eV": 0.07, "magnetic_order": "antiferromagnetic", "net_spin_moment_μB_per_formula_unit": 0.0, "largest_atomic_spin_moment_μB": 6.78}, "structure": {"cell": {"a": 9.776, "b": 9.952, "c": 7.537}, "sites": [["Li", "4a", 0, 0, 0], ["Eu", "4a", 0, 0, 0.4709], ["P", "4b", 0.25, 0.2101, 0.9862], ["Se", "4b", 0.25, 0.0239, 0.1608], ["Se", "4b", 0.25, 0.3937, 0.158], ["Se", "8c", 0.0572, 0.2092, 0.8231]], "relaxed_in": "PBE", "starting_structure": "a calculated one from the Materials Project", "before_relaxation": {"space_group": "Ama2", "cell": {"a": 9.713, "b": 10.012, "c": 7.593}, "sites": [["Li", "4a", 0, 0, 0], ["Eu", "4a", 0, 0, 0.4746], ["P", "4b", 0.25, 0.2159, 0.9989], ["Se", "4b", 0.25, 0.0291, 0.1695], ["Se", "4b", 0.25, 0.3995, 0.1691], ["Se", "8c", 0.0569, 0.213, 0.8348]]}}, "notes_on_the_results": {"notes": ["Relaxed LiEuPSe₄: space group Ama2, 14 atoms in the primitive cell, 26.19 Å³ per atom, 4.58 g/cm³", "Neighbours: Li has 4 Se (2 at 2.54 and 2 at 2.74 Å) and 1 Eu at 3.55 Å [LiSe₄, with angles of 88, 117, 120 and 127°]. Eu has 8 Se at 3.01 to 3.42 Å and 1 Li at 3.55 Å. P has 4 Se (1 at 2.24, 2 at 2.25 and 1 at 2.27 Å). Se1 has 1 P at 2.27 Å, 2 Li at 2.74 Å and 2 Eu at 3.39 Å. Se2 has 1 P at 2.24 Å and 2 Eu at 3.01 Å. Se3 has 1 P at 2.25 Å, 1 Li at 2.54 Å and 2 Eu at 3.15 and 3.42 Å. The shortest Eu–P distance is 3.78 Å.", "Formation energy: −0.907 eV per atom, from bcc Li (space group Im-3m), bcc Eu (space group Im-3m, antiferromagnetic in PBE), black P (space group Cmce; measured enthalpies usually start from red P or else from white P, which lies higher) and trigonal Se (space group P3_121).", "Magnetism: undecided, since the lowest states are too close to rank with confidence. One has a net moment of 6.9 μB per formula unit, and the results here are for another, which is antiferromagnetic, with no net moment. Spins are parallel out to 4.89 Å, and opposed in all of the Eu–Eu pairs at 6.24 Å and in none at 7.54 Å. The spins form alternating (010) layers, 5.0 Å apart. The pairs that Se bridges at over 140° are Eu–Se–Eu at 6.24 Å (144°), all opposed. The moments within atomic spheres, whose radii are about 0.4 of each atom's shortest bond and so grow with it, are Eu ±6.78 μB.", "This is the lowest state found from nine collinear starts. On the structure relaxed from parallel spins, rougher runs with fewer k-points give the states these energies in meV per Eu, by the share of Eu–Eu pairs that are opposed: this order (none at 4.89 Å and all at 6.24 Å), −3.8; all at 4.89 Å and none at 6.24 Å, −3.5; half at 4.89 Å and half at 6.24 Å, −3.3; half at 4.89 Å and all at 6.24 Å, −2.9; parallel, 0. With the full k-points, and relaxed only where that promised a gain, this state lies 2.9 meV per Eu below parallel spins. Relaxing this order promised next to no gain, so its structure is the one to which the parallel start relaxed. The list leaves out further states, from −2.5 up.", "Band gap (PBE): 0.07 eV, direct. That is in the zone of the magnetic cell, which is twice as large as the crystal's primitive cell and folds its bands. But PBE puts europium's filled 4f states too high, so the real gap may be much wider."], "on_the_method": {"caveats": ["Band gap (PBE): 0.07 eV, direct. That is in the zone of the magnetic cell, which is twice as large as the crystal's primitive cell and folds its bands. But PBE puts europium's filled 4f states too high, so the real gap may be much wider."]}}, "run_times": {"this_calculation": ["PBE single point, 6 runs (14 atoms, spin-polarised): from 12 s (32 k-points) to 61 s (128 k-points, light settings) on 4 vCPUs, summing to 2.8 min.", "PBE single point, 10 runs (spin-polarised): from 15 s (28 atoms, 48 k-points, light settings) to 1.9 min (28 atoms, 120 k-points) on 16 vCPUs, summing to 6.4 min.", "PBE relaxation (14 atoms, 108 k-points, spin-polarised, 7 steps): 32 s on 16 vCPUs (AMD EPYC).", "PBE single point with band energies, 2 runs (28 atoms, 120 k-points, spin-polarised): 1.8 min (bands at 4 k-points) and 2.7 min (bands at 93 k-points) on 16 vCPUs (AMD EPYC).", "Together these used 3.2 vCPU-hours."]}}